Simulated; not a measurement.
{"formula": "SbSBr", "space_group": "Pnma", "property": "relaxed structure and ground state", "method": {"name": "HSEsol", "program": "dft", "in_general": "The crystal is relaxed with density functional theory in a plane-wave PAW code, using HSEsol, a hybrid of PBEsol with a quarter of exact exchange at short range, with spin. DFT starts from a learned potential's guess (PET-MAD or PET-OMat) where that lies near the starting structure, and from the starting structure too where the guess goes far. A few collinear magnetic orders are tried wherever a moment survives, and the relaxation keeps the starting symmetry unless such an order lowers it. All this is at 0 K, for perfectly ordered crystals, without zero-point energy, spin–orbit coupling, a Hubbard U or long-range dispersion forces. Here r²SCAN relaxes each crystal first and searches its magnetic orders. HSEsol then relaxes it again on a coarser k-mesh, and its energy is corrected to the usual mesh by the change that r²SCAN shows between the two. In HSE06, where we tested it, that leaves an error of about 2 meV per atom in an insulator, and up to 20 in a metal. Where both functionals give a crystal no moments and a gap of over 0.15 eV, and r²SCAN shows that the coarser mesh displaces its structure, that is corrected in the same way.", "caveats": ["HSEsol keeps HSE06's screening length, which HSE06's authors chose partly by its agreement with 13 solids' measured band gaps, and this crystal may have been among them."]}, "structure": {"cell": {"a": 8.212, "b": 3.911, "c": 9.935}, "sites": [["Sb", "4c", 0.117, 0.25, 0.1321], ["S", "4c", 0.3368, 0.25, 0.4576], ["Br", "4c", 0.0231, 0.25, 0.6856]], "relaxed_in": "HSEsol", "starting_structure": "a measured one from the Crystallography Open Database", "before_relaxation": {"space_group": "Pnma", "cell": {"a": 8.178, "b": 3.934, "c": 9.7}, "sites": [["Sb", "4c", 0.1231, 0.25, 0.1321], ["S", "4c", 0.337, 0.25, 0.4518], ["Br", "4c", 0.0132, 0.25, 0.6768]]}}, "values": {"volume_Å3_per_atom": 26.59, "density_g_per_cm3": 4.87, "formation_energy_eV_per_atom": -0.481, "band_gap_eV": 2.35, "least_direct_gap_eV": 2.46, "magnetic_order": "none"}, "measured": ["Measured at an unlisted temperature: a = 8.178 Å, b = 3.934 Å and c = 9.700 Å (Inushima, Journal of Physics and Chemistry of Solids 60, 587, 1999; COD 1521208). The relaxed volume is 2.2% larger. In the measured cell, the relaxed fractional coordinates put every atom within 0.12 Å of its measured place."], "notes_on_the_results": {"notes": ["Relaxed SbSBr: space group Pnma, 12 atoms in the primitive cell, 26.59 Å³ per atom, 4.87 g/cm³", "Neighbours: Sb has 3 S (1 at 2.47 and 2 at 2.64 Å) and 2 Br at 2.90 Å. S has 3 Sb (1 at 2.47 and 2 at 2.64 Å). Br has 2 Sb at 2.90 Å (85° apart). The shortest Sb–Sb distance is 3.80 Å.", "The strongest bonds, judged by their lengths, form chains, and the shortest contact between those is S–Br at 3.43 Å.", "Formation energy: −0.481 eV per atom, from rhombohedral Sb (space group R-3m), orthorhombic S₈ (space group Fddd) and solid Br₂ (space group Cmce).", "Magnetism: no moments.", "r²SCAN had relaxed the crystal to 28.33 Å³ per atom.", "Band gap (HSEsol): 2.35 eV, indirect, from a point near k = (0, 0.24, 0) to a point near k = (0.19, 0, 0.3). The least direct gap is 2.46 eV, at a point near k = (0.19, 0, 0.3). On this structure r²SCAN's gap is 2.03 eV, and its least direct gap is 2.10 eV. Here k is in the reciprocal axes of the conventional cell."]}, "run_times": {"this_calculation": ["r²SCAN single point, 3 runs (12 atoms): from 10 s (36 k-points, spin-polarised) to 20 s (126 k-points) on 4 vCPUs, summing to 41 s.", "r²SCAN relaxation (12 atoms, 36 k-points, 8 steps): 9 s on 4 vCPUs (AMD EPYC).", "r²SCAN relaxation (12 atoms, 120 k-points, 2 steps): 13 s on 16 vCPUs (AMD EPYC).", "HSEsol relaxation (12 atoms, 20 k-points, 9 steps): 3.9 min on 16 vCPUs (AMD EPYC).", "r²SCAN single point with band energies (12 atoms, 36 k-points, bands at 68 k-points): 6 s on 16 vCPUs (Intel Xeon).", "r²SCAN single point with band energies, 2 runs (12 atoms, 36 k-points): 12 s (bands at 7 k-points) and 16 s (bands at 36 k-points) on 4 vCPUs (Intel Xeon).", "HSEsol single point with band energies (12 atoms, 32 k-points, bands at 5 k-points): 85 s on 16 vCPUs (AMD EPYC).", "Together these used 96 vCPU-minutes."]}}